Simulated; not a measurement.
{"formula": "LaScPd5Si2", "space_group": "P4/mmm", "property": "optical response and colour of a metal", "method": {"name": "r²SCAN", "program": "dft", "known_error": "In our tests on 21 metals, its reflectance near 633 nm missed the measured one by 4 percentage points in the median, but by 19 to 28 in copper, TiN and AuAl₂, and in an earlier test by 38 in VN."}, "notes": ["The spectrum is that of independent particles, without local fields or spin–orbit coupling. The free electrons' damping isn't calculated, but taken as 0.1 eV. The transitions between bands are smeared by 0.1 eV, and their lifetimes, which would smooth peaks and dips, are left out.", "A reflectance is a flat surface's at normal incidence, and the colour is that of its mirror reflection in daylight. They and ε are means over polarisations. The film is free-standing and has that mean ε, and the sunlight is AM1.5G. The sphere is far smaller than the wavelength, and a value for a range is a mean over photon energy.", "r²SCAN misplaces the f levels of La, so the transitions from or to them are unreliable.", "The lowest plasmon is taken as the first energy at which ε₁ rises through zero with an ε₂ under 2, or under 5 if that zero is sharp. The strongest peak of energy loss can lie far higher. Over 8 eV ε₁ often grazes zero, so the plasmon can be many eV wide, and another zero could have counted. Its energy hasn't been tested against measurement."], "values": {"unscreened_plasma_energy_of_free_electrons_eV": 3.18, "polarisation_of_plasmon_and_onset": "none, as they are those of the mean ε", "lowest_plasmon_eV": 12.82, "interband_onset_eV": null, "reflectance_percent": {"450 nm": 44, "550 nm": 61, "633 nm": 60, "650 nm": 59}, "permittivity_at_633_nm": {"ε1": -1.8, "ε2": 27}, "interband_ε2": {"0.5 eV": 40, "0.75 eV": 46, "1 eV": 39, "1.25 eV": 32, "1.5 eV": 26, "2 eV": 26, "3 eV": 11, "5 eV": 9.0}, "plasmonic_quality_−ε1/ε2_at_633_nm": 0.07, "colour_CIELAB": {"L*": 82, "a*": -5, "b*": 13, "C*": 14}, "sunlight_absorbed_by_an_opaque_piece_percent": 42, "daylight_through_a_10_nm_film_percent": 22, "width_of_hyperbolic_range_eV": 0.0, "absorption_of_a_small_sphere_in_water_um2_per_um3": {"400 to 700 nm": 18, "700 to 1350 nm": 4.4}, "mean_interband_ε2_from_800_to_2500_nm": 38}, "structure": {"cell": {"a": 4.145, "c": 9.046}, "sites": [["La", "1a", 0, 0, 0], ["Sc", "1b", 0, 0, 0.5], ["Pd", "1c", 0.5, 0.5, 0], ["Pd", "4i", 0, 0.5, 0.2424], ["Si", "2h", 0.5, 0.5, 0.3743]], "relaxed_in": "r²SCAN", "starting_structure": "a calculated one from the Alexandria database"}, "ground_state": {"method": "r²SCAN", "program": "dft", "energy_above_hull_meV_per_atom": 96, "magnetic_order": "none"}, "notes_on_the_results": {"notes": ["The free electrons' plasma energy is 3.18 eV (3.2 across c and 3.1 along c). The mean ε₁ first rises through zero at 0.47 eV, but with an ε₂ of 50 that is too damped to count as a plasmon. The lowest zero that is sharp, or has little loss, is the plasmon at 12.82 eV.", "Up to 8 eV, the mean ε₂ of the transitions between bands has a local peak of 12 at 4.5 eV. It is already over 1 at 0.3 eV, the lowest energy that is looked at, so no onset is given. A clear window, in which it stays under 1 just above the plasmon, is looked for only where the plasmon lies under 5 eV.", "At 633 nm, depending on the polarisation, it reflects 62% across c and 56% along c, a contrast of 6 points.", "The absorption of a small sphere of it in water has no strong, clear peak between 0.5 and 5 eV, but rises to 58 μm² per μm³ by 5 eV. The sphere's plasmon needs ε₁ near −3.5 and a small ε₂.", "From 2.74 eV to 3.87 eV, ε₁ is negative for one polarisation and positive for another, and that is the widest of several such stretches. But to count as hyperbolic it has to be larger in size than ε₂ in both, and no such range is 0.05 eV wide. Within that stretch it comes nearest at 3.40 eV, where ε is −3.2 + 10i across c and 4.0 + 10i along c."]}, "run_times": {"this_property": ["r²SCAN single point with independent-particle optics (9 atoms, 384 k-points, 192-point k-mesh for the optics, 150 bands, k·p interpolation between the k-points): 55 s on 4 vCPUs (AMD EPYC)."]}}